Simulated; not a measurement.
{"formula": "Ba6AgAu2P", "space_group": "R3", "property": "electric field gradients and quadrupole couplings", "method": {"name": "r²SCAN", "program": "dft", "known_error": "In our tests on 74 crystals, 83 quadrupole couplings of various elements lay typically 10% from the measured ones, and within 25% four times in five, though small ones can be far off."}, "notes": ["The gradients are for atoms at rest. Vzz is the tensor's principal value of largest size. A coupling is the size of eQVzz/h, for the isotope's tabulated quadrupole moment Q (Stone, IAEA, INDC(NDS)-0833, 2021). A site's number counts its element's sites in the structure's order. The gradients are calculated with harder PAW data than usual, which can change the gradients at elements other than Au by about a tenth.", "Spin–orbit coupling is left out, which can move the gradients at and beside Au. In our tests it moved some heavy elements' by next to nothing, and Bi's in Bi₂Se₃ by over half."], "caution": "Some of these results are doubtful; see the notes after them.", "values": {"sites": {"Ba1": {"Vzz_1e21_V_per_m2": -13.5, "asymmetry": 0.51, "isotope": "137Ba", "quadrupole_coupling_size_MHz": 76.8, "highest_NQR_line_MHz": 40.0}, "Ba2": {"Vzz_1e21_V_per_m2": -10.1, "asymmetry": 0.7, "isotope": "137Ba", "quadrupole_coupling_size_MHz": 57.6, "highest_NQR_line_MHz": 31.0}, "Ag": {"Vzz_1e21_V_per_m2": 0.03}, "P": {"Vzz_1e21_V_per_m2": -0.43, "asymmetry": 0.0}}}, "structure": {"cell": {"a": 8.166, "c": 23.204}, "sites": [["Ba", "9b", 0.0011, 0.3444, 0], ["Ba", "9b", 0.0056, 0.6987, 0.1724], ["Ag", "3a", 0, 0, 0.7591], ["Au", "3a", 0, 0, 0.0756], ["Au", "3a", 0, 0, 0.5827], ["P", "3a", 0, 0, 0.2605]], "relaxed_in": "r²SCAN", "starting_structure": "a calculated one from the Alexandria database"}, "ground_state": {"method": "r²SCAN", "program": "dft", "energy_above_hull_meV_per_atom": 67, "magnetic_order": "none"}, "notes_on_the_results": {"notes": ["By Löwdin's projections, Au1's d orbitals hold 9.72 electrons, and dxy + dx²−y² − (dxz + dyz)/2 − dz² is 0.00, with z along the axis of Vzz; Au2's d orbitals hold 9.72 electrons, and dxy + dx²−y² − (dxz + dyz)/2 − dz² is 0.00, with z along the axis of Vzz. These counts move charge from anions to cations, so they compare only between sites with like neighbours, and to about 0.03 electron. A positive imbalance makes Vzz more positive, but uneven p orbitals, which aren't counted, often outweigh it.", "At Ba1, Ba2, Ag and P, a coarser mesh of k-points may change the gradient by up to a quarter, or by 0.04 × 10²¹ V/m² where it is small.", "At Ag the asymmetry comes out as 0.00. Only Vzz is given as a value, and it shows only that the gradient is near zero, since in a metal so small a one may be mostly the k-mesh's noise."]}, "run_times": {"this_property": ["r²SCAN single point with electric field gradients, 2 runs (10 atoms, 800 eV cutoff): 68 s (448 k-points) and 1.9 min (10×10×10 k-mesh) on 16 vCPUs (AMD EPYC).", "r²SCAN single point (10 atoms, 6×6×6 k-mesh): 20 s on 16 vCPUs (AMD EPYC).", "Together these used 55 vCPU-minutes."]}}